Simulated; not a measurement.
{"formula": "C12H21NO", "space_group": "P-1", "property": "electric field gradients and quadrupole couplings", "method": {"name": "r²SCAN+rVV10", "program": "dft", "known_error": "In our tests on 74 crystals, 83 quadrupole couplings of various elements lay typically 10% from the measured ones, and within 25% four times in five, though small ones can be far off."}, "notes": ["The gradients are for atoms at rest. Vzz is the tensor's principal value of largest size. A coupling is the size of eQVzz/h, for the isotope's tabulated quadrupole moment Q (Stone, IAEA, INDC(NDS)-0833, 2021). A site's number counts its element's sites in the structure's order.", "Our tests had no ²H, and no ¹⁴N in a molecule. Where water or a CH₃, NH₃ or NH₄ group turns, a measured coupling is an average, and can be far smaller.", "The remaining notes are on the crystal's structure and ground state.", "In a crystal of molecules, the gap in r²SCAN+rVV10 was typically 35 to 45% narrower than by G₀W₀ in our tests."], "caution": "Some of these results are doubtful; see the notes after them.", "values": {"sites": {"C1": {"Vzz_1e21_V_per_m2": 1.99, "asymmetry": 0.09}, "C2": {"Vzz_1e21_V_per_m2": -0.5, "asymmetry": 0.95}, "C3": {"Vzz_1e21_V_per_m2": 1.27, "asymmetry": 0.55}, "C4": {"Vzz_1e21_V_per_m2": -4.32, "asymmetry": 0.02}, "C5": {"Vzz_1e21_V_per_m2": 1.03, "asymmetry": 0.41}, "C6": {"Vzz_1e21_V_per_m2": -0.4, "asymmetry": 0.26}, "C7": {"Vzz_1e21_V_per_m2": -0.44, "asymmetry": 0.71}, "C8": {"Vzz_1e21_V_per_m2": 1.24, "asymmetry": 0.7}, "C9": {"Vzz_1e21_V_per_m2": 0.65, "asymmetry": 0.37}, "C10": {"Vzz_1e21_V_per_m2": 3.21, "asymmetry": 0.17}, "C11": {"Vzz_1e21_V_per_m2": 0.45, "asymmetry": 0.24}, "C12": {"Vzz_1e21_V_per_m2": 0.5, "asymmetry": 0.27}, "H1": {"Vzz_1e21_V_per_m2": 2.69, "asymmetry": 0.03, "isotope": "2H", "quadrupole_coupling_size_MHz": 0.186, "highest_NQR_line_MHz": 0.141}, "H2": {"Vzz_1e21_V_per_m2": 2.65, "asymmetry": 0.03, "isotope": "2H", "quadrupole_coupling_size_MHz": 0.183, "highest_NQR_line_MHz": 0.139}, "H3": {"Vzz_1e21_V_per_m2": 2.79, "asymmetry": 0.02, "isotope": "2H", "quadrupole_coupling_size_MHz": 0.193, "highest_NQR_line_MHz": 0.146}, "H4": {"Vzz_1e21_V_per_m2": 2.71, "asymmetry": 0.03, "isotope": "2H", "quadrupole_coupling_size_MHz": 0.187, "highest_NQR_line_MHz": 0.142}, "H5": {"Vzz_1e21_V_per_m2": 2.78, "asymmetry": 0.04, "isotope": "2H", "quadrupole_coupling_size_MHz": 0.192, "highest_NQR_line_MHz": 0.146}, "H6": {"Vzz_1e21_V_per_m2": 2.77, "asymmetry": 0.02, "isotope": "2H", "quadrupole_coupling_size_MHz": 0.191, "highest_NQR_line_MHz": 0.144}, "H7": {"Vzz_1e21_V_per_m2": 2.82, "asymmetry": 0.02, "isotope": "2H", "quadrupole_coupling_size_MHz": 0.195, "highest_NQR_line_MHz": 0.147}, "H8": {"Vzz_1e21_V_per_m2": 2.77, "asymmetry": 0.03, "isotope": "2H", "quadrupole_coupling_size_MHz": 0.191, "highest_NQR_line_MHz": 0.145}, "H9": {"Vzz_1e21_V_per_m2": 2.75, "asymmetry": 0.03, "isotope": "2H", "quadrupole_coupling_size_MHz": 0.19, "highest_NQR_line_MHz": 0.144}, "H10": {"Vzz_1e21_V_per_m2": 2.61, "asymmetry": 0.03, "isotope": "2H", "quadrupole_coupling_size_MHz": 0.181, "highest_NQR_line_MHz": 0.137}, "H11": {"Vzz_1e21_V_per_m2": 2.73, "asymmetry": 0.03, "isotope": "2H", "quadrupole_coupling_size_MHz": 0.189, "highest_NQR_line_MHz": 0.143}, "H12": {"Vzz_1e21_V_per_m2": 2.83, "asymmetry": 0.02, "isotope": "2H", "quadrupole_coupling_size_MHz": 0.195, "highest_NQR_line_MHz": 0.148}, "H13": {"Vzz_1e21_V_per_m2": 2.71, "asymmetry": 0.04, "isotope": "2H", "quadrupole_coupling_size_MHz": 0.187, "highest_NQR_line_MHz": 0.142}, "H14": {"Vzz_1e21_V_per_m2": 2.8, "asymmetry": 0.03, "isotope": "2H", "quadrupole_coupling_size_MHz": 0.194, "highest_NQR_line_MHz": 0.147}, "H15": {"Vzz_1e21_V_per_m2": 2.7, "asymmetry": 0.03, "isotope": "2H", "quadrupole_coupling_size_MHz": 0.187, "highest_NQR_line_MHz": 0.141}, "H16": {"Vzz_1e21_V_per_m2": 2.84, "asymmetry": 0.02, "isotope": "2H", "quadrupole_coupling_size_MHz": 0.196, "highest_NQR_line_MHz": 0.148}, "H17": {"Vzz_1e21_V_per_m2": 2.78, "asymmetry": 0.03, "isotope": "2H", "quadrupole_coupling_size_MHz": 0.192, "highest_NQR_line_MHz": 0.146}, "H18": {"Vzz_1e21_V_per_m2": 2.81, "asymmetry": 0.03, "isotope": "2H", "quadrupole_coupling_size_MHz": 0.194, "highest_NQR_line_MHz": 0.147}, "H19": {"Vzz_1e21_V_per_m2": 2.78, "asymmetry": 0.03, "isotope": "2H", "quadrupole_coupling_size_MHz": 0.192, "highest_NQR_line_MHz": 0.146}, "H20": {"Vzz_1e21_V_per_m2": 3.61, "asymmetry": 0.16, "isotope": "2H", "quadrupole_coupling_size_MHz": 0.25, "highest_NQR_line_MHz": 0.197}, "H21": {"Vzz_1e21_V_per_m2": 2.8, "asymmetry": 0.03, "isotope": "2H", "quadrupole_coupling_size_MHz": 0.194, "highest_NQR_line_MHz": 0.147}, "O": {"Vzz_1e21_V_per_m2": -16.3, "asymmetry": 0.95, "isotope": "17O", "quadrupole_coupling_size_MHz": 10.1, "highest_NQR_line_MHz": 2.7}, "N": {"Vzz_1e21_V_per_m2": -7.25, "asymmetry": 0.04, "Vzz_axis": "towards a neighbouring C", "isotope": "14N", "quadrupole_coupling_size_MHz": 3.58, "highest_NQR_line_MHz": 2.72}}}, "structure": {"cell": {"a": 5.86, "b": 7.338, "c": 13.286, "alpha": 89.22, "beta": 86.91, "gamma": 76.51}, "sites": [["C", "2i", 0.0486, 0.0843, 0.2414], ["C", "2i", 0.0592, 0.7584, 0.1766], ["C", "2i", 0.0865, 0.0418, 0.8116], ["C", "2i", 0.1238, 0.7397, 0.7378], ["C", "2i", 0.1291, -0.0028, 0.3457], ["C", "2i", 0.122, 0.676, 0.2797], ["C", "2i", 0.184, 0.2254, 0.0744], ["C", "2i", 0.2528, 0.128, 0.174], ["C", "2i", 0.2678, 0.1148, 0.3999], ["C", "2i", 0.2603, 0.7887, 0.3383], ["C", "2i", 0.2976, 0.7026, 0.4431], ["C", "2i", 0.3954, 0.278, 0.0203], ["H", "2i", -0.0395, 0.6704, 0.324], ["H", "2i", 0.0341, 1.0016, 0.6093], ["H", "2i", 0.0432, 0.3249, 0.8609], ["H", "2i", 0.0428, 0.3515, 0.0874], ["H", "2i", 0.1423, 0.979, 0.8839], ["H", "2i", 0.1139, 0.1341, 0.0262], ["H", "2i", 0.1312, 0.715, 0.4866], ["H", "2i", 0.1859, 0.2644, 0.3949], ["H", "2i", 0.2188, 0.7532, 0.1289], ["H", "2i", 0.2462, 0.045, 0.7658], ["H", "2i", 0.2273, 0.5319, 0.2731], ["H", "2i", 0.2769, 0.0788, 0.4798], ["H", "2i", 0.3412, 0.2153, 0.2167], ["H", "2i", 0.3526, 0.3455, 0.9477], ["H", "2i", 0.3813, -0.0042, 0.1605], ["H", "2i", 0.4123, 0.7674, 0.4851], ["H", "2i", 0.3811, 0.5538, 0.4351], ["H", "2i", 0.4473, 0.0919, 0.3677], ["H", "2i", 0.464, 0.3737, 0.0662], ["H", "2i", 0.4323, 0.3505, 0.7151], ["H", "2i", 0.5375, 0.1535, 0.0061], ["O", "2i", 0.4838, 0.7808, 0.2873], ["N", "2i", 0.2664, 0.6036, 0.723]], "relaxed_in": "r²SCAN+rVV10", "starting_structure": "a measured one from the Crystallography Open Database"}, "ground_state": {"method": "r²SCAN+rVV10", "program": "dft", "energy_above_hull_meV_per_atom": 98, "magnetic_order": "none"}, "notes_on_the_results": {"notes": ["By Löwdin's projections, N's p orbital along the axis of Vzz holds 1.48 electrons, and the two across it 1.14 each on average. These counts move charge from anions to cations, so they compare only between sites with like neighbours, and to about 0.03 electron. In our tests such counts followed large changes of a gradient, but not always those of about 10%.", "Where the asymmetry is near 1, Vzz's sign and axis say little.", "The remaining notes are on the crystal's structure and ground state.", "Its volume ends 8% smaller than in the measured structure from which it began. The calculation leaves out thermal and zero-point expansion."]}, "run_times": {"this_property": ["r²SCAN+rVV10 single point with electric field gradients (70 atoms, 80 k-points): 53 s on 16 vCPUs (Intel Xeon).", "r²SCAN+rVV10 single point (70 atoms, 80 k-points): 70 s on 16 vCPUs (Intel Xeon).", "Together these used 33 vCPU-minutes."]}}